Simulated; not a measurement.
{"formula": "Cs3Bi2Br9", "space_group": "P-3m1", "property": "point defect", "of": {"defect": "Gd on Bi's site"}, "method": {"name": "r²SCAN+rVV10 supercell at one k-point, searched from several starting structures in PBEsol, corrected for its size, and set against HSE06's band edges, with the 4f electrons of Gd held in the core, as many as Gd³⁺ has, but put in the valence for a final correction to the energy", "program": "VASP 6.6.1, with our DFT code for the band edges and the permittivity, and pydefect 0.10.1 for the correction", "known_error": "This sort of defect wasn't checked systematically, but donors' levels deeper than 0.1 eV were 0.4 eV from measured ones on average, and anion vacancies' 0.6 eV; any level at which the 4f shell of Gd gains or loses an electron is missing, and so is any charge that needs one; formation energies were 0.5 eV off for Schottky and Frenkel pairs, nearly all in halides, and a like calculation of neutral oxygen vacancies was 0.8 eV off. The correction for Gd's 4f electrons hasn't been checked against measurement."}, "notes": ["Charges from +2 to −2 were calculated, in a supercell of 56 atoms whose images lie 9.8 Å apart. There, at one mean-value k-point, away from Γ, VASP relaxed 15 defect structures with PBEsol, and then, with r²SCAN+rVV10, the best at each charge that the defect held. A relaxation stops, often at its first step in the second functional, once it is predicted to gain under 4 meV more in the first or 8 meV in the second, and that gain is counted. One that runs out of steps may have up to 50 meV left. The size correction (after Kumagai and Oba) uses a static permittivity taken as 9.5 to 9.7 by axis. In our DFT code's perturbation theory with r²SCAN a polar vibration is too near zero in frequency to fix the permittivity, and that vibration is taken as real and very soft.", "Br₂ is taken as no richer than at 1000 K and 1 bar, and all else is at 0 K.", "An electron that might trap itself beside it wasn't sought. Only the nearest neighbours are listed, so longer bonds may be left out. In such a compound of Bi, HSE06's gap may be too wide as well as too narrow, and the levels' depths err with it. The edges' error also passes into the formation energies of charged states, and of those with a shallow or localised carrier.", "The remaining notes are on the crystal's structure and ground state.", "Without spin–orbit coupling, the gap in r²SCAN+rVV10 of a compound of Pb, Bi or Po can be far wider than the real one, as it is in PbTe and Bi₂Te₃.", "With spin–orbit coupling a gap in r²SCAN+rVV10 is usually too narrow, so it needn't be nearer the real one than the gap without."], "caution": "Some of these results are doubtful; see the notes after them.", "values": {"host_band_gap_eV": 3.13, "stable_charges": [0], "further_charges_may_be_stable": true, "transition_levels": [], "formation_energy_with_fermi_level_at_valence_band_top_eV": {"0": 0.12}, "formation_energy_with_fermi_level_in_mid_gap_eV": 0.12, "growth_for_these_energies": {"favours_the_defect": "most", "chemical_potentials_from_elements_at_0_K_eV": {"Gd": -5.07, "Bi": 0.0}, "in_equilibrium_with": ["solid Cs₃Gd₂Br₉ (structure by analogy)"]}}, "structure": {"cell": {"a": 7.896, "c": 9.798}, "sites": [["Cs", "1a", 0, 0, 0], ["Cs", "2d", "1/3", "2/3", 0.336], ["Bi", "2d", "1/3", "2/3", 0.8068], ["Br", "3e", 0.5, 0, 0], ["Br", "6i", 0.1638, 0.8362, 0.6593]], "relaxed_in": "r²SCAN+rVV10", "starting_structure": "a measured one from the Crystallography Open Database"}, "ground_state": {"method": "r²SCAN+rVV10", "program": "our DFT code", "energy_above_hull_meV_per_atom": 0, "magnetic_order": "none"}, "notes_on_the_results": {"notes": ["Aligned by the mean electrostatic potential, HSE06's valence-band top lies 0.24 eV below r²SCAN+rVV10's, and its conduction-band bottom 0.14 eV above r²SCAN+rVV10's, whose gap is 2.75 eV with the supercell's settings. These values leave out spin–orbit coupling, which narrows the ground state's gap by 0.85 eV. Unless it is said below, a deep level stays put while those edges move, so its depth changes by that edge's shift.", "At a charge of 0, it has 6 Br at 2.72 to 2.88 Å, where Bi had 6 Br at 2.73 to 2.96 Å. At a charge of +1 the defect has the localised hole. It is shared by two Br, which close from 4.03 to 3.00 Å and hold 49% and 46% of its orbital.", "The following capture's numbers are only for information, and aren't settled, since the energy of one of its two charges isn't. At a charge of +1 the defect can capture an electron from the conduction-band bottom, which frees 2.84 eV. The atoms then move, by 12.4 amu^½ Å in mass-weighted distance, and give 1.50 eV to phonons, so the emission peaks at 1.33 eV. Of that relaxation, 0.23 eV is the correction for the cell's size, mostly for the ions' polarisation beyond it. The motion and its forces are only those within the cell. By the forces that set off that motion, the phonons' mean energy is 15 meV, and so the Huang–Rhys factor is 103. That makes the band 0.35 eV wide at half its height in the cold, and 0.66 eV at 300 K. The two states' parabolas cross 0.30 eV up, which is the classical barrier to capture without light. Any error in HSE06's gap passes into these energies.", "The 4f electrons of Gd are held in the core, so any band edge, level or trapping that they would bring is left out. But the competing phases have those electrons in the valence. So VASP repeated the finished supercell that way at a charge of 0, with the atoms held and seven more unpaired electrons, and likewise the ferromagnetic metal. That moved the formation energy by +0.18 eV at 0, which the energies here include. The change at 0 is taken to hold at a charge of +1 too, where Gd's own state is much the same.", "At a charge of +1 no opposite charge draws the hole, and the perfect crystal may trap one about as deeply, as it did in about half of our other such cases. So that charge's energy and levels aren't settled. Whether a charge more positive than 0 is stable isn't known, since that turns on an energy that this method can't give.", "These numbers aren't settled, and are only for information. With the Fermi level at the valence-band top, the formation energy came out at −0.18 eV at a charge of +1. A localised carrier's energy is from an orbital of the distorted cell without it, and moves with its band edge from r²SCAN to HSE06. Counted from the valence-band top, the runs put the level (+1/0) at 0.30 eV.", "Another form of this crystal is 4 meV per atom lower, so this one may be unstable to a distortion that this supercell can't hold."]}, "run_times": {"this_property": ["Our DFT code, r²SCAN single point, 2 runs (14 atoms): 8 s (18 k-points) and 23 s (100 k-points) on 4 vCPUs (AMD EPYC).", "Our DFT code, r²SCAN single point with band energies (14 atoms, 18 k-points, bands at 45 k-points): 11 s on 16 vCPUs (AMD EPYC).", "Our DFT code, r²SCAN single point with band energies (14 atoms, 18 k-points, bands at 15 k-points): 18 s on 4 vCPUs (AMD EPYC).", "Our DFT code, HSE06 single point with band energies (14 atoms, 18 k-points, bands at 2 k-points): 85 s on 16 vCPUs (Intel Xeon).", "Our DFT code, r²SCAN single point with band energies (14 atoms, 36 k-points, bands at 4 k-points): 14 s on 4 vCPUs (Intel Xeon).", "Our DFT code, r²SCAN DFPT Γ-point phonons, permittivity and Born charges with their ground state (14 atoms, 36 k-points, further k-points of its own for the field's response): 56 s on 16 vCPUs (Intel Xeon).", "pydefect, finite-size charge corrections, 16 runs: 2 to 6 s each on 4 vCPUs (AMD EPYC), summing to 43 s.", "Its runs, timed or not, include those on the perfect crystal, and any on an element, but not those behind its hull of competing phases."]}}